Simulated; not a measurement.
{"formula": "Sc6RhZn3", "space_group": "P2_1/m", "property": "Bader charges", "method": {"name": "r²SCAN, with Bader's analysis of the density", "program": "our DFT code", "known_error": "In our tests on over 100 crystals, our DFT code's and VASP's mean charges of an element differed by 0.01 e in the median, and by about 0.3 e at most, in perchlorates, where our DFT code's match a calculation with all the electrons."}, "notes": ["Sites are numbered by element in the order of the structure's list, and are given only where an element's atoms differ by 0.05 e or more.", "A Bader charge is not an oxidation state: in a salt it's usually smaller, and in an alloy it also counts how the atoms share the space.", "Our own script averages the atoms' charges, and gives any maximum of the density on a bond between two like atoms of a non-metal or metalloid to those atoms.", "Electrons between the atoms, as in an electride, count as an atom's unless the density has a maximum there."], "caution": "The crystal's structure or ground state is in some doubt; see the notes after the results.", "structure": {"cell": {"a": 8.243, "b": 4.748, "c": 10.365, "beta": 108.55}, "sites": [["Sc", "2e", 0.0306, 0.25, 0.4108], ["Sc", "2e", 0.2614, 0.25, 0.0009], ["Sc", "2e", 0.3732, 0.25, 0.3409], ["Sc", "2e", 0.3859, 0.25, 0.6353], ["Sc", "2e", 0.6566, 0.25, 0.1777], ["Sc", "2e", 0.8328, 0.25, 0.8334], ["Rh", "2e", 0.5423, 0.25, 0.9034], ["Zn", "2e", 0.0932, 0.25, 0.7171], ["Zn", "2e", 0.729, 0.25, 0.5275], ["Zn", "2e", 0.9827, 0.25, 0.1299]], "relaxed_in": "r²SCAN", "starting_structure": "a calculated one from the Alexandria database"}, "values": {"mean_charges_e": {"Sc": 1.33, "Rh": -2.69, "Zn": -1.76}, "charges_of_unlike_sites_e": {"Sc1": 1.34, "Sc2": 1.46, "Sc3": 1.14, "Sc4": 1.24, "Sc5": 1.41, "Sc6": 1.37, "Zn1": -1.47, "Zn2": -2.17, "Zn3": -1.63}, "mean_basin_volumes_Å3": {"Sc": 13.1, "Rh": 31.9, "Zn": 27.3}}, "ground_state": {"method": "r²SCAN", "program": "our DFT code", "energy_above_hull_meV_per_atom": 44, "magnetic_order": "ferromagnetic", "kind_of_order_is_decided_in_this_method": false}, "notes_on_the_results": {"notes": ["The remaining notes are on the crystal's structure and ground state.", "The magnetic order is undecided, since a rougher run with opposed spins, which are slight within the atomic spheres, ended near or below parallel spins and wasn't followed up. DFT often gives a metal weak moments that the real one lacks, so this one's may not be real."]}, "run_times": {"this_property": ["Our DFT code, r²SCAN single point with Bader charges (20 atoms, 240 k-points, spin-polarised): 3.1 min on 16 vCPUs (Intel Xeon)."]}}